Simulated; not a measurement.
{"step": "Al(C2H5)2(MeCp)* → Al(C2H5)(MeCp)* + C2H5*", "abbreviations": {"MeCp": "methylcyclopentadienyl, C6H7"}, "face": "D0₂₃-ZrAl₃(110)", "about": "Part of a network of reactions for the thermal atomic layer deposition of ZrAl3 on itself. The slab was cut from the crystal at rev-vdW-DF2's lattice (a = 4.007, c = 17.296 Å), and is 8.6 Å thick, with its lowest 57% of atoms held and Al outermost. In rev-vdW-DF2 it had the lowest surface energy of 26 endings of 5 low-index faces that aren't polar, each in its smallest cell, at chemical potentials midway between those of the film's equilibria with its two neighbouring solids. In rev-vdW-DF2's tests of this slab with Cl, CO and an adatom, a finer k-mesh than the energies' moved an energy of adsorption by up to 0.03 eV (1.9%), a wider cell (where the site was the same) by 0.01 eV (0.7%), and more held layers by 0.05 eV (3.6%), where the percentages are of those energies' mean size. The film is taken to be this form of the crystal, though it may grow in another, or be amorphous.", "method": "Plane-wave PAW DFT in our DFT code. rev-vdW-DF2 made the structures and vibrations, from starts that learned potentials proposed, and r²SCAN+rVV10, optB88-vdW and RPBE are single points on those structures. optB88-vdW is close kin to rev-vdW-DF2, so their agreement shows little, and RPBE has no dispersion, so it binds large fragments too weakly. A star marks what is adsorbed. Each fragment is alone in its cell on a clean face, where a film that grows is crowded and rough. Energies are electronic, with no zero-point energy unless they say so. The slab is Al110Zr30, with its lowest 80 atoms held, in a cell of 2.45 nm² by 25 Å, with a dipole correction. Its k-mesh is 2×2 shifted for structures and 2×2 shifted for energies, which are extrapolated from a Gaussian smearing of 0.2 eV. Each energy had a search for lower electronic states. rev-vdW-DF2's also tested for a magnet, and the other methods have spin only where it found one. Wavenumbers are with the slab held still, so by the reduced mass the stretch of a bond to one of its atoms is too low, by up to about half where that atom is much the lighter. Reactants and products are each at their lowest found, and apart, from runs that aren't among those timed here. Free molecules and solids were relaxed in rev-vdW-DF2 too, in cells and meshes of their own, and each method has one cutoff for them and the slab. Atoms count as bonded within 1.22 times the sum of their covalent radii plus 0.1 Å, and hollows of different stacking aren't told apart.", "search": "The learned potential PET-MAD began 18 scans and 40 guesses with the bonds half made, and refined the lowest, which it also tried at 24 other places. Another learned potential climbed from 32 copies of the lowest tops. DFT tried 2 of the lowest paths, and a lower one may exist. Moves between sites and conformers are taken to be faster than the step. One calculator jumped between all these structures, which is the likely cause of any warning on its trajectory's energy.", "known_errors": ["Against 15 barriers of small molecules on Ru, Rh, Ir and NiAl, derived from measurements (three are those of functionals that match molecular beams, one of them RPBE), the mean absolute error was 0.41 eV (46% of the mean size) in rev-vdW-DF2, 0.50 (55%) in r²SCAN+rVV10, 0.35 (39%) in optB88-vdW and 0.16 (18%) in RPBE. On average rev-vdW-DF2 put the 7 from the gas 0.56 eV (77%) too low, the 5 splittings on the surface 0.29 eV (31%) too low and the 3 recombinations 0.28 eV (22%) too high. In rev-vdW-DF2, 29 differences between them of over 0.2 eV (0.87 on average) were 58% off, and 86% had the right sign. So rev-vdW-DF2 missed our pass mark (0.2 eV and 25%, with differences under 50% off and 85% right in sign). RPBE met it. Trends between faces are barely tested. No measured case had a halogen, a precursor or a large ligand, or was on Mo or a silicide.", "In all 26 whole reactions that were checked against tabulated enthalpies (of metal halides, carbonyls and RuO₄), all four methods put the way from the gaseous precursor to the film too far uphill, by a mean 1.6 to 1.9 eV a molecule (47% to 57% of the mean size). Their spread doesn't show this error, and how it's shared among the steps is unknown.", "A random 162 steps were searched again on PET-MAD alone, about three times as hard and from another seed. In rev-vdW-DF2 its top was over 0.1 eV lower (about 14% of a typical barrier) in 24, and that much higher in 11. Only 10 of the lower ones were converged saddles that lead to the products, and those were at most 0.5 eV lower.", "As a test of the program alone, VASP made r²SCAN+rVV10 single points on the same structures for 1099 steps of smaller fragments without spin. Its barriers differed from our DFT code's by a mean 0.004 eV (0.6% of their mean size), and by at most 0.03."], "outcome": "On the lowest proposed path DFT found no saddle, and its start relaxed straight to the products. The top is no stationary point: DFT relaxed it with its reacting coordinates held where PET-MAD's path was highest, and with springs on any other bond within the adsorbate that was about to part.", "reaction_energy_eV": {"rev-vdW-DF2": -0.63, "r²SCAN+rVV10": -0.6, "optB88-vdW": -0.56, "RPBE": -0.72, "range": "0.16 eV, 25% of their mean size (0.07 eV without RPBE)", "signs": "agree"}, "in_rev-vdW-DF2": {"apart": {"Al(C2H5)2(MeCp)*": "Al to 2 Al; C to 1 Al (×2)", "Al(C2H5)(MeCp)*": "Al to 2 Al and 1 Zr; C to 1 Al", "C2H5*": "C to 1 Al"}, "along_the_path": {"top": {"eV_against_the_top_on_the_structures_mesh": 0.0, "parting_Al1–C9_Å": 2.55, "bonded": "Al to 2 Al and 1 Zr; C to 1 Al (×2)"}, "after": {"eV_against_the_top_on_the_structures_mesh": -0.12, "parting_Al1–C9_Å": 3.35, "bonded": "Al to 3 Al and 1 Zr; C to 1 Al (×2)"}}, "at_the_top": {"bonds_to_the_slab_Å": {"Al1–Al(s)": [2.62, 2.68], "Al1–Zr(s)": [2.88], "C2–Al(s)": [2.47], "C9–Al(s)": [2.1]}, "own_bonds_Å": {"Al1–C2": 2.12, "C2–C5": 1.54, "C9–C12": 1.54, "C16–C20": 1.5, "C20–C21": 1.4, "C21–C23": 1.44, "C23–C25": 1.39, "Al1–C27": 2.11, "C20–C27": 1.46, "C25–C27": 1.46}, "bader_charge_e": -1.23, "bader_charges_e": {"Al1": 1.11, "C2": -0.73, "C5": 0.02, "C9": -0.69, "C12": 0.03, "C16": 0.02, "C20": -0.05, "C21": -0.2, "C23": -0.14, "C25": -0.12, "C27": -0.49}, "work_function_eV": {"clean": 4.21, "with_it": 3.81}, "d_band_centre_of_the_bonded_atoms_when_clean_eV": 1.24, "largest_move_of_a_slab_atom_Å": 0.15, "wavenumbers_cm-1": "32 48 62 70 83 99 112 121 137 145 149 154 176 192 208 219 230 261 288 298 345 382 397 434 512 561 572 613 625 742 762 810 822 871 883 889 915 940 958 960 969 980 988 1012 1021 1083 1164 1169 1171 1190 1210 1215 1308 1356 1358 1359 1363 1383 1391 1420 1431 1435 1437 1442 1444 1449 1490 2813 2891 2912 2915 2917 2919 2926 2965 2972 2976 2989 2995 3016 3024 3097 3107 3134", "structure_Å": "Al1 0.00 0.00 1.42; C2 -1.83 -0.39 2.40; H3 -2.62 -1.09 2.04; H4 -1.42 -0.98 3.24; C5 -2.52 0.87 2.94; H6 -3.49 0.64 3.41; H7 -2.72 1.61 2.14; H8 -1.91 1.37 3.70; C9 0.73 -2.30 2.23; H10 1.81 -2.55 2.29; H11 0.66 -1.46 2.95; C12 -0.11 -3.46 2.79; H13 0.10 -3.65 3.86; H14 0.11 -4.39 2.24; H15 -1.19 -3.28 2.68; C16 3.29 -0.01 3.06; H17 3.29 -0.80 2.28; H18 3.01 -0.50 4.01; H19 4.32 0.35 3.16; C20 2.36 1.11 2.73; C21 2.73 2.34 2.20; H22 3.76 2.67 2.01; C23 1.57 3.20 2.16; H24 1.58 4.26 1.88; C25 0.48 2.49 2.63; H26 -0.52 2.88 2.78; C27 0.92 1.13 2.94; H28 0.49 0.60 3.79; Zr(s) 0.35 0.23 -1.43; Al(s) -2.03 -0.83 -0.02; Al(s) 0.48 -2.30 0.14"}}, "notes": ["Whatever has over nine atoms other than H is in a wider cell than the rest. Each energy is taken against its own cell's clean slab.", "Another path has a saddle in rev-vdW-DF2, at +0.72 eV from this top.", "In RPBE the reactant lies above the free molecule at this structure, so that method's rates here mean little.", "No barrier was sought between the gas and its adsorbed state.", "In rev-vdW-DF2, r²SCAN+rVV10, optB88-vdW, RPBE the top lies below the reactants or the products, so the barrier is at least the rise to the higher of those."], "run_times": ["a search for a fragment's poses with the learned potential PET-MAD (168 atoms): 3,199 s on 16 vCPUs (Intel Xeon).", "a search for a step's saddles with the learned potential PET-MAD (168 atoms): 3,769 s on 16 vCPUs (AMD EPYC).", "rev-vdW-DF2 search for a saddle and its ends in our DFT code, with the learned potential PET-MAD choosing the steps, 2 runs (168 atoms): 414 to 2,615 s each on 16 vCPUs (AMD EPYC, Intel Xeon).", "rev-vdW-DF2 relaxation of a slab in our DFT code (140 atoms): 65 s on 16 vCPUs (AMD EPYC).", "rev-vdW-DF2 single point on a slab in our DFT code, with a search for lower electronic states, 3 runs (140 to 168 atoms): 113 to 426 s each on 16 vCPUs (AMD EPYC, Intel Xeon).", "r²SCAN+rVV10 single point on a slab in our DFT code, with a search for lower electronic states, 2 runs (140 to 168 atoms): 155 to 170 s each on 16 vCPUs (AMD EPYC).", "optB88-vdW single point on a slab in our DFT code, with a search for lower electronic states, 2 runs (140 to 168 atoms): 55 to 64 s each on 16 vCPUs (AMD EPYC).", "RPBE single point on a slab in our DFT code, with a search for lower electronic states, 2 runs (140 to 168 atoms): 46 to 68 s each on 16 vCPUs (AMD EPYC, Intel Xeon).", "searches for saddles and their ends with a learned potential, and not DFT (168 atoms): 16 s on one shared H100.", "rev-vdW-DF2 force constants of an adsorbate by finite differences in our DFT code, 5 runs (168 atoms): 864 to 2,599 s each on 16 vCPUs (AMD EPYC, Intel Xeon)."]}